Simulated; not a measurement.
{"formula": "LaWN3", "space_group": "Pmc2_1", "property": "effective masses", "method": {"name": "r²SCAN without spin–orbit coupling or phonons, as the bare bands' conductivity masses, averaged over each edge's carriers at 300 K", "program": "The DFT code and BoltzTraP2 26.3.1"}, "notes": ["A carrier's mass is the harmonic mean over directions.", "The distance to the next band is the least at one k-point, among the states within 0.1 eV of the edge.", "Coordinates of k are in the reciprocal axes of the conventional cell."], "caution": "Some of these results are doubtful; see the notes after them.", "values": {"electron_mass_mₑ": 0.39, "electron_masses_by_direction_mₑ": {"along a": 0.24, "along c": 0.47, "along b": 0.66}, "electron_density_of_states_mass_mₑ": 0.4, "effective_density_of_conduction_states_at_300_K_per_cm3": 6.4e+18, "conduction_bottom_at": "Γ", "distance_to_the_next_conduction_band_eV": 1.1, "hole_mass_mₑ": 0.91, "hole_masses_by_direction_mₑ": {"along a": 0.56, "along b": 1.1, "along c": 1.5}, "hole_density_of_states_mass_mₑ": 0.94, "effective_density_of_valence_states_at_300_K_per_cm3": 2.3e+19, "valence_top_at": "zone-boundary point k = (0.5, 0, 0)", "distance_to_the_next_valence_band_eV": 0.27}, "structure": {"cell": {"a": 3.955, "b": 5.683, "c": 5.81}, "sites": [["La", "2a", 0, 0.2394, 0], ["W", "2b", 0.5, 0.2581, 0.4957], ["N", "2a", 0, 0.252, 0.4343], ["N", "2b", 0.5, 0.0357, 0.728], ["N", "2b", 0.5, 0.4647, 0.1617]], "relaxed_in": "r²SCAN", "starting_structure": "a calculated one from the Alexandria database"}, "ground_state": {"method": "r²SCAN", "program": "dft", "energy_above_hull_meV_per_atom": 12, "magnetic_order": "none"}, "notes_on_the_results": {"notes": ["The gap of these bands, 0.65 eV, is well under HSE06's with spin–orbit coupling, 1.15, so a light band's mass is probably too light.", "The remaining notes are on the crystal's structure and ground state.", "The crystal lies 12 meV per atom above another structure of this formula, one from the Materials Project in space group R3c.", "At its size, the gap in r²SCAN is typically 20 to 40% too narrow, by our tests, and can be under half the real one."], "on_the_method": {"known_error": "These bands' gap is far from HSE06's, which our tests don't cover, and a light band's mass can then be off by a factor of two or more."}}, "run_times": {"this_property": ["r²SCAN single point with band energies, 2 runs (10 atoms, 160 k-points): 10 s (bands at 81 k-points) and 19 s (bands at 112 k-points) on 4 vCPUs.", "r²SCAN single point with band energies, 4 runs (10 atoms, 160 k-points): from 10 s (bands at 227 k-points) to 15 s (bands at 320 k-points) on 16 vCPUs, summing to 45 s.", "BoltzTraP2, band interpolation and Boltzmann transport (10 atoms, 3 bands, 632 irreducible k-points): 27 s on 4 vCPUs (Intel Xeon).", "Together these used 16 vCPU-minutes."]}}